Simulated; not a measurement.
{"formula": "Ni3Cu", "space_group": "Pmm2", "property": "orbital make-up of the electronic states", "method": {"name": "r²SCAN, with Löwdin's projections of the states", "program": "our DFT code", "known_error": "In our tests on 61 crystals, our DFT code and VASP agreed within 0.05 eV on a centre and 1 point on a share nine times in ten, but another choice of orbitals often changes a share by 10 to 60% of itself, and typically moves a centre by 0.1 eV, or by 0.3 for an early metal's d and 0.7 for a metal's p."}, "notes": ["Our DFT code projects the states on free atoms' orbitals, made orthogonal by Löwdin's method, and our own script averages over energy, so counts and shares are approximate.", "A shell's centre is the mean energy of the middle 80% of its filled states, over all its element's atoms, and its marks are the means around their 10% and 90% points. Its count includes its share of the bonds, so a formally empty shell has one too.", "Energies are from the Fermi level, and states are counted down to −12 eV. A shell may have gaps between its marks, so its centre is a mean and needn't be a level. Weight in a distant band can pull a mark far out, and the centre too.", "Densities of states are of both spins, and are converged to about 5%, except beside narrow peaks and in dips. Those at the Fermi level are averaged over about 0.1 eV, so beside a steep edge they take in its tail.", "The rest of the states lies in shells that aren't named, such as most elements' outer s, or in no orbital, as between the atoms. Most metals' empty p shells aren't projected on, so their neighbours' counts and shares take in part of that weight.", "The remaining notes are on the crystal's structure and ground state.", "r²SCAN can give a metal moments that are too large, or that the real one lacks, and can choose the wrong order."], "caution": "The crystal's structure or ground state is in some doubt; see the notes after the results.", "structure": {"cell": {"a": 2.463, "b": 4.054, "c": 4.301}, "sites": [["Ni", "1a", 0, 0, 0], ["Ni", "1b", 0, 0.5, 0.3255], ["Ni", "1c", 0.5, 0, 0.4945], ["Cu", "1d", 0.5, 0.5, 0.8259]], "relaxed_in": "r²SCAN", "starting_structure": "a calculated one from the Alexandria database"}, "values": {"filled_shells": {"Ni 3d": {"electrons_per_atom": 8.8, "centre_eV": -2.1, "lower_mark_eV": -4.2, "upper_mark_eV": -0.6}, "Cu 3d": {"electrons_per_atom": 9.8, "centre_eV": -3.04, "lower_mark_eV": -4.5, "upper_mark_eV": -1.2}}, "states_at_the_fermi_level_per_eV_per_atom": 0.9, "mean_states_per_eV_per_atom_in_ranges_from_the_fermi_level": {"−1.5 to 0 eV": 1.94, "−0.3 to 0 eV": 1.03, "0 to 0.3 eV": 1.09, "0 to 1.5 eV": 0.56}, "shares_at_the_fermi_level_percent": {"Ni 3d": 84, "Cu 3d": 5, "the rest": 11}, "states_at_the_fermi_level_per_eV_per_atom_of_its_element": {"Ni 3d": 1.01, "Cu 3d": 0.17}}, "ground_state": {"method": "r²SCAN", "program": "our DFT code", "energy_above_hull_meV_per_atom": 65, "magnetic_order": "ferromagnetic"}, "notes_on_the_results": {"notes": ["Within 1.5 eV of the Fermi level the density of states, per eV and atom and averaged over about 0.1 eV, is highest (3.34) at −1.00 eV. Within 1.5 eV of the Fermi level it is lowest (0.28) at the upper end of that range.", "The remaining notes are on the crystal's structure and ground state.", "Another structure of this formula, one from Alexandria in space group R-3m, lies 39 meV per atom below the crystal."]}, "run_times": {"this_property": ["Our DFT code, r²SCAN single point with density of states (4 atoms, 1,008 k-points, 6,240-point k-mesh for the density of states, spin-polarised): 46 s on 16 vCPUs (AMD EPYC)."]}}